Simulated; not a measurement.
{"formula": "Sr2Cu3AuGa4", "space_group": "P-4m2", "property": "plasma frequency and Fermi velocity", "method": {"name": "r²SCAN", "program": "The DFT code and BoltzTraP2 26.3.1", "known_error": "In our tests on 28 metals, its plasma frequencies missed the measured ones by 13% in the median and were mostly too high, most of all in the magnets Fe and FeSn, at 1.7 and 2.6 times the measured."}, "notes": ["BoltzTraP2 interpolated the bands from 660 irreducible k-points. The sums over the Fermi surface are at 300 K, without spin–orbit coupling. The plasma frequency is Drude's, unscreened. All electrons are taken to have one mean free path λ, which isn't calculated. Correlations that make electrons heavier are left out."], "structure": {"cell": {"a": 4.319, "c": 10.382}, "sites": [["Sr", "2g", 0, 0.5, 0.2529], ["Cu", "1a", 0, 0, 0], ["Cu", "2g", 0, 0.5, 0.6247], ["Au", "1b", 0.5, 0.5, 0], ["Ga", "1c", 0.5, 0.5, 0.5], ["Ga", "1d", 0, 0, 0.5], ["Ga", "2g", 0, 0.5, 0.868]], "relaxed_in": "r²SCAN", "starting_structure": "a calculated one from the Alexandria database"}, "values": {"plasma_frequency_eV": 5.44, "rms_fermi_velocity_1e5_m_per_s": 7.18, "resistivity_times_mean_free_path_1e-16_ohm_m2": 12.4, "lowest_plasma_frequency_eV": 3.93, "highest_plasma_frequency_eV": 6.05, "resistivity_times_mean_free_path_along_best_axis_1e-16_ohm_m2": 9.74, "resistivity_times_mean_free_path_along_worst_axis_1e-16_ohm_m2": 27.3}, "ground_state": {"method": "r²SCAN", "program": "dft", "energy_above_hull_meV_per_atom": 65, "magnetic_order": "none"}, "notes_on_the_results": {"notes": ["The plasma frequency is 6.05 eV in the ab plane and 3.93 along c, with a root mean square of 5.44. On their own k-mesh, these sums have 0.43 states per eV and atom at the Fermi level.", "The resistivity times λ is 9.74 × 10⁻¹⁶ Ω m² in the ab plane and 27.3 along c, with a harmonic mean of 12.4."]}, "run_times": {"this_property": ["r²SCAN single point with band energies (10 atoms, 256 k-points, bands at 50 k-points): 35 s on 4 vCPUs (AMD EPYC).", "r²SCAN single point with band energies, 6 runs (10 atoms, 256 k-points): from 16 s (bands at 115 k-points) to 44 s (bands at 320 k-points) on 16 vCPUs (AMD EPYC), summing to 3.1 min.", "BoltzTraP2, band interpolation and Boltzmann transport, 4 runs (10 atoms): from 6 s (7 bands, 50 irreducible k-points) to 12 s (8 bands, 276 irreducible k-points) on 4 vCPUs (AMD EPYC), summing to 36 s.", "Together these used 54 vCPU-minutes."]}}